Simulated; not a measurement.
{"formula": "LiEuPSe4", "space_group": "Ama2", "property": "refractive index and optical absorption", "method": {"name": "r²SCAN+rVV10 by independent particles, moved to HSE06's gap, without excitons, local fields, phonons or spin–orbit coupling", "program": "dft"}, "notes": ["The remaining notes are on the crystal's structure and ground state.", "A real form can lie above another if it is made at high pressure or temperature. DFT can also misrank two forms, as r²SCAN puts rutile above anatase, and hcp Co above bcc.", "r²SCAN can make the volume of a compound of divalent Eu 5% too small.", "r²SCAN puts europium's filled 4f states too high, so the real gap may be much wider than r²SCAN's.", "r²SCAN+rVV10 can choose the wrong magnetic order, or give one to a crystal that really has none."], "caution": "Some of these results are doubtful; see the notes after them.", "values": {"refractive_index_at_589_nm": null, "onset_of_direct_absorption_at_1_per_μm_eV": null}, "structure": {"cell": {"a": 9.753, "b": 9.846, "c": 7.33}, "sites": [["Li", "4a", 0, 0, 0], ["Eu", "4a", 0, 0, 0.4737], ["P", "4b", 0.25, 0.2098, 0.9853], ["Se", "4b", 0.25, 0.0233, 0.1617], ["Se", "4b", 0.25, 0.3912, 0.1626], ["Se", "8c", 0.0594, 0.2091, 0.8185]], "relaxed_in": "r²SCAN+rVV10", "starting_structure": "a calculated one from the Materials Project"}, "measured": ["The measured optical gap is 2 eV, at an unstated temperature, taken here to be of the form with space group Ama2 (Aitken et al., Inorganic Chemistry, 2000).", "A measured optical gap includes the effect of vibrations, which usually narrow it, by as much as 1 eV in the widest gaps. The exciton's binding lowers it too, and only some calculations include that. It can lie above a calculated one where the gap is indirect or forbidden, or where it is read from a Tauc plot, which depends on the kind of transition that is assumed."], "ground_state": {"method": "r²SCAN+rVV10", "program": "dft", "energy_above_hull_meV_per_atom": 70, "magnetic_order": "antiferromagnetic"}, "notes_on_the_results": {"notes": ["The unshifted direct gap is under 0.15 eV. The dipoles grow as one over that gap, and a shift doesn't shrink them, so the absorption near the edge can be far too high. So none of the figures in these notes is given as a value.", "Optical spectrum by independent particles, in the DFT code with r²SCAN+rVV10, without excitons, local fields, phonons or spin–orbit coupling. Every transition is moved up by 1.25 eV, which makes the least direct gap 1.37 eV, as in HSE06. That is also its band gap.", "The transition across r²SCAN+rVV10's least direct gap is forbidden or nearly so: its Kane energy 2|p|²/m is under 0.01 eV. The first one at that point whose mean Kane energy is 1 eV or more lies 2.61 eV higher.", "Averaged over polarisations, absorption reaches 1 per μm (10⁴ cm⁻¹) at 1.43 eV, which is 0.06 eV above the band gap of 1.37 eV, and 10 per μm at 1.58 eV. At 589 nm (2.10 eV) it is 8.7 per μm.", "The polarisations' onsets lie close together: their spread, from where one reaches 1 per μm to where all do, is 0.07 eV.", "Up to 8 eV, the mean ε₂ has peaks of 4.4 at 1.7 eV, 2.7 at 2.2 eV and 9.3 at 6.6 eV.", "With the ions held, the mean permittivity is 6.68 in the static limit, for a long-wave index of 2.58 and a birefringence of 0.157. At 589 nm the mean refractive index is 2.58 (2.75 along a, 2.52 along b and 2.47 along c), with a birefringence of 0.279. That photon's energy lies above the direct gap, so the index there is the real part of a complex one, and can change fast with the wavelength. The mean index doesn't rise from 656 nm to 486, where it is 2.37 and 2.25, so it has no Abbe number.", "Sunlight (AM1.5G) offers 34.1 mA/cm² above the band gap of 1.37 eV, of which a film 500 nm thick on a mirror, with no reflection at its front, absorbs 31.8. With only the radiative loss of a perfect absorber with that gap, the film's efficiency would be 31.3%.", "The shift exceeds the gap that it corrects, so the strength of the absorption near the edge is uncertain. In a magnet one shift for all transitions is crude, and those within an ion's own shell, which colour many such crystals, are missing. Local fields, which are strong in a molecule or a molecular ion, would lower the index most along its bonds, and can halve the birefringence. r²SCAN+rVV10 misplaces the f levels of Eu, so the transitions from or to them are unreliable.", "The remaining notes are on the crystal's structure and ground state.", "Another structure of this formula, one built by analogy with a form of LiEuPS₄, in space group I4_1/acd, lies 42 meV per atom below the crystal."], "on_the_method": {"known_error": "Our tests don't cover a spectrum that fails its checks."}}, "run_times": {"this_property": ["HSE06 single point with band energies (28 atoms, 12 k-points, bands at 3 k-points, spin-polarised): 8.2 min on 32 vCPUs (Intel Xeon).", "r²SCAN+rVV10 single point with independent-particle optics, 2 runs (28 atoms, 128 k-points, spin-polarised): 7.6 min (1 k-point for the optics, 83 empty bands) and 2.1 h (176 empty bands) on 16 vCPUs.", "Together these used 40 vCPU-hours."]}}